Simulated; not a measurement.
{"formula": "Ba3Sn2Bi3", "space_group": "C2/m", "property": "electric field gradients and quadrupole couplings", "method": {"name": "r²SCAN+rVV10", "program": "dft", "known_error": "In our tests on 74 crystals, 83 quadrupole couplings of various elements lay typically 10% from the measured ones, and within 25% four times in five, though small ones can be far off."}, "notes": ["The gradients are for atoms at rest. Vzz is the tensor's principal value of largest size. A coupling is the size of eQVzz/h, for the isotope's tabulated quadrupole moment Q (Stone, IAEA, INDC(NDS)-0833, 2021, and for Bi arXiv:2503.19488). A site's number counts its element's sites in the structure's order. The gradients are calculated with harder PAW data than usual, which can change the gradients at elements other than Bi by about a tenth.", "Spin–orbit coupling is left out, which can move the gradients at and beside Sn and Bi. In our tests it moved some heavy elements' by next to nothing, and Bi's in Bi₂Se₃ by over half."], "caution": "Some of these results are doubtful; see the notes after them.", "structure": {"cell": {"a": 23.846, "b": 4.995, "c": 5.045, "beta": 93.77}, "sites": [["Ba", "2a", 0, 0, 0], ["Ba", "4i", 0.1529, 0, 0.4944], ["Sn", "4i", 0.2729, 0, 0.1214], ["Bi", "2d", 0, 0.5, 0.5], ["Bi", "4i", 0.394, 0, 1.0018]], "relaxed_in": "r²SCAN+rVV10", "starting_structure": "a calculated one from the Alexandria database"}, "values": {"sites": {"Ba1": {"Vzz_1e21_V_per_m2": -4.52, "asymmetry": 0.84, "isotope": "137Ba", "quadrupole_coupling_size_MHz": 25.8, "highest_NQR_line_MHz": 14.3}, "Ba2": {"Vzz_1e21_V_per_m2": 4.81, "asymmetry": 0.27, "isotope": "137Ba", "quadrupole_coupling_size_MHz": 27.4, "highest_NQR_line_MHz": 13.9}, "Sn": {"Vzz_1e21_V_per_m2": -4.75, "asymmetry": 0.3}, "Bi1": {"Vzz_1e21_V_per_m2": 109, "asymmetry": 0.79, "Vzz_axis": "at 23° to its shortest bond (to Bi)", "isotope": "209Bi", "quadrupole_coupling_size_MHz": 1114, "highest_NQR_line_MHz": 176}, "Bi2": {"Vzz_1e21_V_per_m2": -75.4, "asymmetry": 0.69, "Vzz_axis": "along b", "isotope": "209Bi", "quadrupole_coupling_size_MHz": 770, "highest_NQR_line_MHz": 123}}}, "ground_state": {"method": "r²SCAN+rVV10", "program": "dft", "energy_above_hull_meV_per_atom": 53, "magnetic_order": "none"}, "notes_on_the_results": {"notes": ["By Löwdin's projections, Bi1's p orbital along the axis of Vzz holds 0.84 electrons, and the two across it 1.27 each on average; Bi2's p orbital along the axis of Vzz holds 1.40 electrons, and the two across it 1.06 each on average. These counts move charge from anions to cations, so they compare only between sites with like neighbours, and to about 0.03 electron. In our tests such counts followed large changes of a gradient, but not always those of about 10%.", "At Ba1, Ba2 and Sn, a coarser mesh of k-points may change the gradient by up to a quarter, or by 0.04 × 10²¹ V/m² where it is small.", "Where the asymmetry is near 1, Vzz's sign and axis say little."]}, "run_times": {"this_property": ["r²SCAN+rVV10 single point with electric field gradients, 2 runs (8 atoms, 800 eV cutoff): 81 s (720 k-points) and 2.3 min (1,440 k-points) on 16 vCPUs (AMD EPYC).", "r²SCAN+rVV10 single point (8 atoms, 320 k-points): 20 s on 16 vCPUs (AMD EPYC).", "Together these used 64 vCPU-minutes."]}}